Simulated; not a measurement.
{"formula": "Cs2LiTlBr5", "space_group": "Cmc2_1", "property": "electric field gradients and quadrupole couplings", "method": {"name": "r²SCAN+rVV10", "program": "dft", "known_error": "In our tests on 74 crystals, 83 quadrupole couplings of various elements lay typically 10% from the measured ones, and within 25% four times in five, though small ones can be far off."}, "notes": ["The gradients are for atoms at rest. Vzz is the tensor's principal value of largest size. A coupling is the size of eQVzz/h, for the isotope's tabulated quadrupole moment Q (Stone, IAEA, INDC(NDS)-0833, 2021). A site's number counts its element's sites in the structure's order.", "Spin–orbit coupling is left out, which can move the gradients at and beside Tl. In our tests it moved some heavy elements' by next to nothing, and Bi's in Bi₂Se₃ by over half.", "We haven't compared a gradient at Tl with measurement, so the known error doesn't cover it."], "caution": "Some of these results are doubtful; see the notes after them.", "values": {"sites": {"Cs1": {"Vzz_1e21_V_per_m2": -6.32, "asymmetry": 0.6, "isotope": "133Cs", "quadrupole_coupling_size_MHz": 0.524, "highest_NQR_line_MHz": 0.108}, "Cs2": {"Vzz_1e21_V_per_m2": 7.04, "asymmetry": 0.66, "isotope": "133Cs", "quadrupole_coupling_size_MHz": 0.584, "highest_NQR_line_MHz": 0.119}, "Li": {"Vzz_1e21_V_per_m2": 0.16, "asymmetry": 0.46, "isotope": "7Li", "quadrupole_coupling_size_MHz": 0.156, "highest_NQR_line_MHz": 0.081}, "Tl": {"Vzz_1e21_V_per_m2": 4.96, "asymmetry": 0.16}, "Br1": {"Vzz_1e21_V_per_m2": 40.0, "asymmetry": 0.15, "Vzz_axis": "along a", "isotope": "79Br", "quadrupole_coupling_size_MHz": 299, "highest_NQR_line_MHz": 150}, "Br2": {"Vzz_1e21_V_per_m2": -11.1, "asymmetry": 0.53, "Vzz_axis": "at 67° to its shortest bond (to Li)", "isotope": "79Br", "quadrupole_coupling_size_MHz": 82.5, "highest_NQR_line_MHz": 43.2}, "Br3": {"Vzz_1e21_V_per_m2": 26.9, "asymmetry": 0.22, "Vzz_axis": "towards a neighbouring Tl", "isotope": "79Br", "quadrupole_coupling_size_MHz": 201, "highest_NQR_line_MHz": 101}, "Br4": {"Vzz_1e21_V_per_m2": 5.16, "asymmetry": 0.32, "Vzz_axis": "towards a neighbouring Li", "isotope": "79Br", "quadrupole_coupling_size_MHz": 38.5, "highest_NQR_line_MHz": 19.6}, "Br5": {"Vzz_1e21_V_per_m2": 20.7, "asymmetry": 0.25, "Vzz_axis": "towards a neighbouring Tl", "isotope": "79Br", "quadrupole_coupling_size_MHz": 155, "highest_NQR_line_MHz": 78.1}}}, "structure": {"cell": {"a": 5.221, "b": 19.415, "c": 12.843}, "sites": [["Cs", "4a", 0, 0.1152, 0], ["Cs", "4a", 0, 0.1215, 0.3667], ["Li", "4a", 0, 0.2331, 0.6203], ["Tl", "4a", 0, 0.4196, 0.2224], ["Br", "4a", 0, 0.0536, 0.6642], ["Br", "4a", 0, 0.3019, 0.0529], ["Br", "4a", 0, 0.3032, 0.349], ["Br", "4a", 0, 0.3502, 0.6815], ["Br", "4a", 0, 0.4997, 0.4125]], "relaxed_in": "r²SCAN+rVV10", "starting_structure": "a calculated one from the Alexandria database"}, "ground_state": {"method": "r²SCAN+rVV10", "program": "dft", "energy_above_hull_meV_per_atom": 97, "magnetic_order": "none"}, "notes_on_the_results": {"notes": ["By Löwdin's projections, Br1's p orbital along the axis of Vzz holds 1.50 electrons, and the two across it 1.87 each on average; Br3's p orbital along the axis of Vzz holds 1.62 electrons, and the two across it 1.87 each on average; Br5's p orbital along the axis of Vzz holds 1.68 electrons, and the two across it 1.84 each on average. These counts move charge from anions to cations, so they compare only between sites with like neighbours, and to about 0.03 electron. In our tests such counts followed large changes of a gradient, but not always those of about 10%.", "At Cs1, Cs2, Li and Tl, a coarser mesh of k-points may change the gradient by up to a quarter, or by 0.04 × 10²¹ V/m² where it is small.", "The remaining notes are on the crystal's structure and ground state.", "Started from a learned potential's guess instead, DFT relaxes the crystal into another form, with space group Cmc2_1 and 35.65 Å³ per atom, which is 4 meV per atom lower."]}, "run_times": {"this_property": ["r²SCAN+rVV10 single point with electric field gradients, 2 runs (18 atoms): 46 s (288 k-points) and 49 s (144 k-points) on 16 vCPUs (Intel Xeon).", "r²SCAN+rVV10 single point (18 atoms, 144 k-points): 65 s on 16 vCPUs (Intel Xeon).", "Together these used 43 vCPU-minutes."]}}